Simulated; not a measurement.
{"formula": "YPd5As2", "space_group": "Immm", "property": "electric field gradients and quadrupole couplings", "method": {"name": "r²SCAN", "program": "dft", "known_error": "In our tests on 74 crystals, 83 quadrupole couplings of various elements lay typically 10% from the measured ones, and within 25% four times in five, though small ones can be far off."}, "notes": ["The gradients are for atoms at rest. Vzz is the tensor's principal value of largest size. A coupling is the size of eQVzz/h, for the isotope's tabulated quadrupole moment Q (Stone, IAEA, INDC(NDS)-0833, 2021). A site's number counts its element's sites in the structure's order."], "caution": "Some of these results are doubtful; see the notes after them.", "values": {"sites": {"Y": {"Vzz_1e21_V_per_m2": -2.69, "asymmetry": 0.88}, "Pd1": {"Vzz_1e21_V_per_m2": null}, "Pd2": {"Vzz_1e21_V_per_m2": null}, "As": {"Vzz_1e21_V_per_m2": 4.82, "asymmetry": 0.53, "Vzz_axis": "along a", "isotope": "75As", "quadrupole_coupling_size_MHz": 36.2, "highest_NQR_line_MHz": 19.0}}}, "structure": {"cell": {"a": 4.051, "b": 7.225, "c": 9.443}, "sites": [["Y", "2a", 0, 0, 0], ["Pd", "2d", 0.5, 0, 0.5], ["Pd", "8l", 0, 0.1951, 0.3524], ["As", "4j", 0.5, 0, 0.2434]], "relaxed_in": "r²SCAN", "starting_structure": "a calculated one from the Alexandria database"}, "ground_state": {"method": "r²SCAN", "program": "dft", "energy_above_hull_meV_per_atom": 64, "magnetic_order": "none"}, "notes_on_the_results": {"notes": ["In 10²¹ V/m², Vzz comes out as −3.64 (asymmetry 0.06) at Pd1 and +2.87 (asymmetry 0.99) at Pd2. That isn't given as a value, since it's what is left of large parts that cancel, on which our codes have disagreed.", "By Löwdin's projections, As's p orbital along the axis of Vzz holds 1.22 electrons, and the two across it 1.22 each on average. These counts move charge from anions to cations, so they compare only between sites with like neighbours, and to about 0.03 electron. In our tests an imbalance of under 0.2 electron followed the gradient poorly.", "At Y, a coarser mesh of k-points may change the gradient by up to a quarter, or by 0.04 × 10²¹ V/m² where it is small.", "Where the asymmetry is near 1, Vzz's sign and axis say little."]}, "run_times": {"this_property": ["r²SCAN single point with electric field gradients, 2 runs (8 atoms): 15 s (1,536 k-points) and 26 s (2,880 k-points) on 16 vCPUs (AMD EPYC).", "r²SCAN single point (8 atoms, 720 k-points): 41 s on 4 vCPUs (AMD EPYC).", "Together these used 14 vCPU-minutes."]}}